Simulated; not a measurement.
{"formula": "Sr4Nb2O9", "space_group": "P6_3/m", "property": "lattice thermal conductivity", "of": {"temperature_K": 300}, "method": {"name": "harmonic phonons by finite displacements in r²SCAN", "program": "Our DFT code for the forces and phonopy 4.13 for the interpolation, with our own scripts for the force constants and sums", "known_error": "In our tests of r²SCAN, 11 of 136 crystals with a measured structure had an imaginary mode, and in 7 crystals whose lowest mode was at 20i to 73i cm⁻¹, VASP's lay within 9 cm⁻¹ of it."}, "notes": ["The remaining notes are on the crystal's structure and ground state.", "In a wide-gap oxide of Ti, V, Nb, Ta, Mo or W, the gap in r²SCAN is typically 0 to 15% below the measured edge of absorption, by our tests."], "caution": "Some of these results are doubtful; see the notes after them.", "values": {"conductivity_W_per_m_K": null}, "structure": {"cell": {"a": 5.884, "c": 15.692}, "sites": [["Sr", "2a", 0, 0, 0.25], ["Sr", "2b", 0, 0, 0], ["Sr", "4f", "1/3", "2/3", 0.139], ["Nb", "4f", "1/3", "2/3", 0.6542], ["O", "6h", 0.448, 0.0375, 0.25], ["O", "12i", 0.0826, 0.3502, 0.6031]], "relaxed_in": "r²SCAN", "starting_structure": "a calculated one from the Alexandria database"}, "ground_state": {"method": "r²SCAN", "program": "our DFT code", "energy_above_hull_meV_per_atom": 0, "magnetic_order": "none"}, "notes_on_the_results": {"notes": ["No conductivity was calculated, since the Boltzmann equation needs every phonon to be real.", "There are imaginary modes at 1 of the 5 wavevectors that were calculated. The lowest calculated mode is 29i cm⁻¹ at K. It has 73% of its kinetic energy on Sr and 20% on O. Sr moves furthest. So the crystal would distort at 0 K, unless zero-point motion prevents it. Heat can make such a structure stable, which harmonic phonons can't show."]}, "run_times": {"this_property": ["Our DFT code, r²SCAN single point, 2 runs (30 atoms): 19 s (32 k-points) and 28 s (54 k-points) on 4 vCPUs (AMD EPYC).", "Our DFT code, r²SCAN single point, 93 runs: from 14 s (30 atoms, 32 k-points) to 98 s (90 atoms, 18 k-points) on 16 vCPUs (AMD EPYC), summing to 57 min.", "Our DFT code, r²SCAN DFPT permittivity and Born charges with their ground state (30 atoms, 32 k-points, further k-points of its own for the field's response): 32 s on 16 vCPUs (AMD EPYC).", "phonopy, phonon spectrum and thermal properties from given force constants (30 atoms): 8 s on 4 vCPUs (AMD EPYC).", "phonopy, phonon density of states from given force constants (30 atoms): 4 s on 4 vCPUs (AMD EPYC).", "Together these used 15 vCPU-hours."]}}